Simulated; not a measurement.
{"formula": "ZnGaON", "space_group": "Pca2_1", "property": "point defect", "of": {"defect": "Li on Zn's site"}, "method": {"name": "DD-RSH-CAM supercell at one k-point, with the atoms held where r²SCAN left them after a search in PBEsol, and corrected for its size", "program": "VASP 6.6.1, with our DFT code for the band gap and the permittivities, our DFT code for the step to the valence-band top, and pydefect 0.10.1 for the correction", "known_error": "Four deep acceptors' levels were 0.4 to 1.2 eV deeper than measured. Any check of this hybrid's levels against measurement, here or in the notes, used r²SCAN's step from the supercell's highest filled level to the valence-band top. None was repeated with the hybrid's own step, which is used here. That step is calculated in our DFT code, and is taken to be the same in VASP."}, "notes": ["Charges from +1 to −1 were calculated, in a supercell of 64 atoms whose images lie 10.0 Å apart. There, at one mean-value k-point, away from Γ, VASP relaxed ten defect structures with PBEsol, and then, with r²SCAN, the best at each charge that the defect held. A relaxation stops, often at its first step in the second functional, once it is predicted to gain under 4 meV more in the first or 8 meV in the second, and that gain is counted. One that runs out of steps may have up to 50 meV left. The size correction (after Kumagai and Oba) uses a static permittivity of 9.0 to 10.6 by axis.", "Only the nearest neighbours are listed, so longer bonds may be left out.", "In our tests on nine oxides of Zn, Cd or main-group metals, DD-RSH-CAM's gap was always wider than the measured one, by 0.7 eV on average. So this gap may be too wide, and levels may lie nearer one edge or both than is given.", "The remaining notes are on the crystal's structure and ground state.", "The gap of an oxide of Zn, Cd, In or tetravalent Sn in r²SCAN is often half the real one."], "values": {"host_band_gap_eV": 3.42, "stable_charges": [0, -1], "further_charges_may_be_stable": true, "transition_levels": [{"charges": "0/-1", "above_valence_band_eV": 1.5, "below_conduction_band_eV": 1.93}]}, "structure": {"cell": {"a": 5.561, "b": 6.41, "c": 5.206}, "sites": [["Zn", "4a", 0.0792, 0.1336, 0], ["Ga", "4a", 0.0876, 0.6168, 0.0008], ["O", "4a", 0.0735, 0.1325, 0.3904], ["N", "4a", 0.0905, 0.6184, 0.3694]], "relaxed_in": "r²SCAN", "starting_structure": "a calculated one from the Open Quantum Materials Database"}, "ground_state": {"method": "r²SCAN", "program": "our DFT code", "energy_above_hull_meV_per_atom": 10, "magnetic_order": "none"}, "notes_on_the_results": {"notes": ["VASP then ran DD-RSH-CAM on two of the defect's structures and on the perfect cell, with the atoms held. Those are the states that were stable in r²SCAN or might become so, and the hybrid hasn't tested any other charge. The valence-band top is the perfect cell's highest level, moved by DD-RSH-CAM's own step from its k-point to the true top, and the gap of 3.4 eV is DD-RSH-CAM's by our DFT code. The step from the perfect cell's highest filled level to the valence-band top is 0.28 eV, by two DD-RSH-CAM runs in our DFT code on r²SCAN's structures: the perfect supercell at its one k-point, and the crystal's own cell on a k-mesh. Having only one k-point shifts that level, usually downwards through the exact exchange, and counting the step from it cancels that error. DD-RSH-CAM's share of exact exchange falls from 100% at short range to 21% at long range, which is the inverse of the crystal's electronic permittivity, and is half way between at 0.3 Å.", "As the Fermi level rises through the gap, the defect's charge goes from 0 to −1. (0/−1) lies 1.50 eV above the valence-band top and 1.93 eV below the conduction-band bottom. No positive state was found to be stable in the gap (but no starting structure put a second hole into the first one's distortion).", "Counting from the valence-band top, the study from r²SCAN's energies, in HSE06's gap of 2.7 eV, has (0/−1) at 0.89 eV. That puts (0/−1) 1.78 eV below HSE06's conduction-band bottom. That study's energy at a charge of 0 isn't plain r²SCAN's, whose self-interaction tends to spread a carrier. The trapped hole's energy is taken from its orbital, as calculated in the same structure without that carrier.", "At a charge of −1, it has 3 O at 1.96 to 2.01 Å and 1 N at 2.02 Å, where Zn had 1 N at 1.97 Å and 3 O at 1.99 to 2.03 Å. At a charge of 0, with one unpaired electron and 76% of the atoms' spin on one N, it has 3 O at 1.90 to 1.96 Å and 1 N at 2.35 Å, where Zn had 1 N at 1.97 Å and 3 O at 1.99 to 2.03 Å.", "With self-interaction taken out, the study in r²SCAN traps a hole 0.89 eV from the valence-band top, at a charge of 0. Methods can differ by half an eV or more on such a carrier, even on one structure.", "The remaining notes are on the crystal's structure and ground state.", "The crystal lies 10 meV per atom above another structure of this formula, one from our own calculations in space group P3m1."]}, "run_times": {"this_property": ["Our DFT code, r²SCAN DFPT permittivity and Born charges with their ground state (16 atoms, 96 k-points, further k-points of its own for the field's response): 44 s on 16 vCPUs (AMD EPYC).", "Our DFT code, RPA@r²SCAN dielectric matrix at one q-point with its ground state (16 atoms, 2 k-points, 774 empty bands, 150 eV screening cutoff): 12 s on 16 vCPUs (AMD EPYC).", "Our DFT code, DD-RSH-CAM single point (16 atoms, 54 k-points): 60 s on 16 vCPUs (AMD EPYC).", "Our DFT code, r²SCAN single point (16 atoms, 48 k-points): 11 s on 4 vCPUs (AMD EPYC).", "Our DFT code, HSE06 single point (16 atoms, 54 k-points): 50 s on 16 vCPUs (AMD EPYC).", "Our DFT code, r²SCAN single point with band energies (16 atoms, 108 k-points, bands at 4 k-points): 19 s on 4 vCPUs (AMD EPYC).", "Our DFT code, r²SCAN DFPT Γ-point phonons, permittivity and Born charges with their ground state (16 atoms, 96 k-points, further k-points of its own for the field's response): 70 s on 16 vCPUs (AMD EPYC).", "pydefect, finite-size charge corrections, 15 runs: 2 to 3 s each on 4 vCPUs (AMD EPYC), summing to 37 s.", "Our DFT code, DD-RSH-CAM single point of the perfect supercell for the step to the valence-band top (64 atoms, 1 k-point): 37 s on 16 vCPUs (Intel Xeon).", "Our DFT code, DD-RSH-CAM single point with band edges for the step to the valence-band top (16 atoms, 100 k-points): 3.0 min on 16 vCPUs (Intel Xeon).", "Its runs, timed or not, include those on the perfect crystal, and the semilocal search for the defect's structures."]}}